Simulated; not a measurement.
{"material": "amorphous SrO on InAlAs₂", "family": "amorphous insulators on silicon, germanium and other cubic channels", "design": {"channel": "InAlAs2", "host": "Sr", "guest": null, "share": 0.4, "nitrogen": 0}, "what": "one periodic stack of amorphous SrO and InAlAs₂(001), with two interfaces", "formula": "Al24In24Sr69As40O81", "method": "A stack is periodic, with two abrupt interfaces on InAlAs₂(001), and has no native oxide, interlayer, hydrogen or fixed charge. Both of the channel's faces end in Al and In. The insulator has just enough extra anions to take the electrons of the faces' cut bonds. The channel is an unstrained, ordered cell of eight atoms, and not a random alloy. The insulator was melted and quenched between the faces by the learned potential PET-MAD, with every mass set to 25 u, under restraints that keep the channel whole, its back bonds free of anions, the anions apart and the film unpolarised. Then r²SCAN relaxed it for up to about eight steps at one k-point, with the channel's inner planes held, and lined up the two sides by the potentials at their atoms. The insulator's edges are medians over 6 cells of the glass alone, which PET-MAD quenched and r²SCAN relaxed. They are from PBE0 with 1/ε∞ of exact exchange, in one snapshot of PET-MAD's zero-point and 300 K vibrations. The channel's edges are HSE06's at r²SCAN's lattice, with the valence edge raised as spin–orbit coupling raises r²SCAN's. The code is our DFT code, but for the channel's lattice and spin–orbit shift and the glass's ε∞, which are VASP's.", "check_against_measurements": {"summary": "This method failed its check, against internal photoemission from one group on 12 channels and photoemission from seven groups on silicon. Between channels, a change in the insulator's conduction edge over the channel's valence edge was 0.68 eV off (root mean square), where 0.5 was allowed and predicting no change gives 0.70. A change of insulator was 0.69 eV off for electrons, against 0.64, and 0.87 for holes, against 0.92. Without silica, both were about twice as far off as predicting no change. Against internal photoemission, the conduction edges of insulators other than silica lay 0.5 eV too low on silicon, on average, and 0.5 eV too high on germanium. Barriers for holes were 0.7 eV too high on average, and Al₂O₃'s and HfO₂'s on silicon 0.9 to 2.3 eV too high. Nine of the alloy channels weren't compared, SiGe among them. The channel's gap, which the barrier for electrons subtracts, is unchecked, as are the density, the permittivity and the bonds.", "properties": {}}, "caveats": ["The potential feels no long-range field, and it sets where the ions near the interface end up, and so the interface's dipole. Melting eight pairs again in r²SCAN moved their mean barriers by up to 0.7 eV, and the standard errors leave that out.", "A stack has a gap if r²SCAN gives it over 0.3 eV at its one k-point. The others are averaged in, and the mean is unsound if they are the majority.", "By our own rule, a cell is partly crystallised if its cations' strongest Bragg peak is over half a perfect crystal's. Glassy ones have 0.15 to 0.4 of it, and some lie between.", "The hybrid's gaps of these glasses can miss those of real films by about 2 eV either way. Silica's is 9.9 eV against a measured 8.9 (Afanas'ev and Stesmans, 2000)."], "this_stack": {"electron_barrier_ev": 1.301, "hole_barrier_ev": 1.463, "r2scan_gap_at_one_k_point_ev": 2.051}, "mean_of_all_stacks": {"electron_barrier_ev": 1.174, "hole_barrier_ev": 1.589, "percent_with_a_gap": 100.0}, "partly_crystallised": false, "strongest_bragg_peak_of_the_cations": 0.403, "mean_atom_of_the_channel_faces": {"bonds_to_insulator_anions": 2.0, "bonds_to_insulator_cations": 0.0, "bonds_along_the_face": 0.0, "share_with_under_four_bonds": 0.0}, "largest_force_left_ev_angstrom": 0.392, "quench_ps": 13.8, "structure_from_learned_potential": {"lattice_angstrom": [[11.771, 0.0, 0.0], [0.0, 11.771, 0.0], [0.0, 0.0, 37.563]], "sites_fractional": [["Al", 0.9752, 0.9826, 0.3921], ["In", 0.2553, 0.2648, 0.3961], ["Al", 0.9893, 0.4801, 0.3956], ["In", 0.2565, 0.7735, 0.3914], ["Al", 0.4733, 0.9892, 0.394], ["In", 0.7625, 0.2686, 0.387], ["Al", 0.4652, 0.4819, 0.3994], ["In", 0.7582, 0.7601, 0.3856], ["As", 0.1134, 0.372, 0.3544], ["As", 0.3786, 0.1292, 0.3545], ["As", 0.1085, 0.8778, 0.352], ["As", 0.3827, 0.6257, 0.3571], ["As", 0.6013, 0.3801, 0.3554], ["As", 0.8862, 0.1256, 0.3518], ["As", 0.6042, 0.8765, 0.3533], ["As", 0.8941, 0.621, 0.353], ["Al", 0.0019, 0.2506, 0.313], ["In", 0.2491, 0.0026, 0.3135], ["Al", 0.0004, 0.7488, 0.3127], ["In", 0.2491, 0.5006, 0.3148], ["Al", 0.4973, 0.249, 0.3141], ["In", 0.7466, 0.9984, 0.3134], ["Al", 0.4972, 0.747, 0.3139], ["In", 0.7481, 0.4996, 0.3144], ["As", 0.1142, 0.125, 0.2742], ["As", 0.3858, 0.375, 0.2742], ["As", 0.1142, 0.625, 0.2742], ["As", 0.3858, 0.875, 0.2742], ["As", 0.6142, 0.125, 0.2742], ["As", 0.8858, 0.375, 0.2742], ["As", 0.6142, 0.625, 0.2742], ["As", 0.8858, 0.875, 0.2742], ["Al", 0.0, 0.0, 0.235], ["In", 0.25, 0.25, 0.235], ["Al", 0.0, 0.5, 0.235], ["In", 0.25, 0.75, 0.235], ["Al", 0.5, 0.0, 0.235], ["In", 0.75, 0.25, 0.235], ["Al", 0.5, 0.5, 0.235], ["In", 0.75, 0.75, 0.235], ["As", 0.1142, 0.375, 0.1959], ["As", 0.3858, 0.125, 0.1959], ["As", 0.1142, 0.875, 0.1959], ["As", 0.3858, 0.625, 0.1959], ["As", 0.6142, 0.375, 0.1959], ["As", 0.8858, 0.125, 0.1959], ["As", 0.6142, 0.875, 0.1959], ["As", 0.8858, 0.625, 0.1959], ["Al", 0.0, 0.25, 0.1567], ["In", 0.25, 0.0, 0.1567], ["Al", 0.0, 0.75, 0.1567], ["In", 0.25, 0.5, 0.1567], ["Al", 0.5, 0.25, 0.1567], ["In", 0.75, 0.0, 0.1567], ["Al", 0.5, 0.75, 0.1567], ["In", 0.75, 0.5, 0.1567], ["As", 0.1142, 0.125, 0.1175], ["As", 0.3858, 0.375, 0.1175], ["As", 0.1142, 0.625, 0.1175], ["As", 0.3858, 0.875, 0.1175], ["As", 0.6142, 0.125, 0.1175], ["As", 0.8858, 0.375, 0.1175], ["As", 0.6142, 0.625, 0.1175], ["As", 0.8858, 0.875, 0.1175], ["Al", 0.0051, 0.9977, 0.0784], ["In", 0.2495, 0.2496, 0.0767], ["Al", 0.0005, 0.5017, 0.0784], ["In", 0.2613, 0.7408, 0.0779], ["Al", 0.5, 0.0005, 0.0785], ["In", 0.7584, 0.2441, 0.0776], ["Al", 0.5047, 0.4975, 0.0778], ["In", 0.7542, 0.7449, 0.0774], ["As", 0.1138, 0.3825, 0.0376], ["As", 0.3949, 0.1316, 0.0367], ["As", 0.1253, 0.8722, 0.0415], ["As", 0.4009, 0.6202, 0.0349], ["As", 0.6217, 0.3733, 0.0394], ["As", 0.9101, 0.1306, 0.0363], ["As", 0.6088, 0.8682, 0.0398], ["As", 0.8967, 0.6256, 0.0355], ["Al", 0.9992, 0.2949, 0.9897], ["In", 0.2772, 0.9792, 0.0035], ["Al", 0.0441, 0.7342, 0.9985], ["In", 0.2429, 0.5132, 0.9987], ["Al", 0.5392, 0.2344, 0.997], ["In", 0.7487, 0.0084, 0.0105], ["Al", 0.4884, 0.7648, 0.9928], ["In", 0.7753, 0.4732, 0.0004], ["Sr", 0.9837, 0.6821, 0.711], ["Sr", 0.9756, 0.9565, 0.5121], ["Sr", 0.7511, 0.7497, 0.499], ["O", 0.2148, 0.0126, 0.9532], ["Sr", 0.5151, 0.4846, 0.5112], ["O", 0.3604, 0.6632, 0.7796], ["O", 0.1159, 0.1829, 0.5792], ["O", 0.1918, 0.7153, 0.8818], ["Sr", 0.8601, 0.9119, 0.7733], ["O", 0.5719, 0.2822, 0.5069], ["Sr", 0.9167, 0.878, 0.6391], ["O", 0.5559, 0.4972, 0.8842], ["Sr", 0.4864, 0.0179, 0.7831], ["Sr", 0.5648, 0.7032, 0.7922], ["O", 0.7565, 0.2943, 0.8856], ["O", 0.3017, 0.2685, 0.6807], ["Sr", 0.312, 0.2566, 0.8314], ["Sr", 0.9358, 0.6669, 0.8484], ["O", 0.8121, 0.74, 0.8957], ["Sr", 0.6315, 0.2495, 0.7535], ["O", 0.9278, 0.0928, 0.9069], ["O", 0.1971, 0.4885, 0.6163], ["O", 0.7378, 0.6102, 0.8261], ["O", 0.1993, 0.2207, 0.4465], ["O", 0.4901, 0.796, 0.8479], ["Sr", 0.7883, 0.4868, 0.898], ["O", 0.8791, 0.3896, 0.4065], ["O", 0.8923, 0.8602, 0.7077], ["Sr", 0.7323, 0.5015, 0.4422], ["Sr", 0.2067, 0.8055, 0.9374], ["O", 0.4593, 0.1352, 0.7359], ["Sr", 0.1779, 0.9779, 0.585], ["O", 0.8754, 0.0065, 0.828], ["Sr", 0.6411, 0.9901, 0.5338], ["Sr", 0.4795, 0.1724, 0.6744], ["O", 0.1891, 0.7807, 0.4419], ["O", 0.1296, 0.5658, 0.5244], ["Sr", 0.4156, 0.9896, 0.8667], ["Sr", 0.4185, 0.7762, 0.7109], ["Sr", 0.8448, 0.1805, 0.6881], ["Sr", 0.7725, 0.1845, 0.9387], ["Sr", 0.9935, 0.268, 0.8832], ["O", 0.7744, 0.0878, 0.7466], ["Sr", 0.0793, 0.9619, 0.7085], ["O", 0.367, 0.6424, 0.4975], ["O", 0.6578, 0.8039, 0.5765], ["O", 0.4987, 0.5867, 0.5711], ["Sr", 0.0117, 0.0261, 0.9589], ["O", 0.0047, 0.6891, 0.6431], ["O", 0.8678, 0.8894, 0.4035], ["O", 0.7727, 0.0349, 0.6487], ["Sr", 0.2366, 0.4794, 0.4736], ["O", 0.4918, 0.2762, 0.6172], ["O", 0.2957, 0.4525, 0.9507], ["Sr", 0.5476, 0.6707, 0.6307], ["O", 0.4964, 0.2902, 0.957], ["Sr", 0.2822, 0.2293, 0.9453], ["O", 0.7983, 0.3213, 0.7926], ["O", 0.3192, 0.3661, 0.5234], ["Sr", 0.7137, 0.5945, 0.5713], ["Sr", 0.6269, 0.4266, 0.8241], ["Sr", 0.3433, 0.6359, 0.8466], ["O", 0.0751, 0.2428, 0.9549], ["Sr", 0.7926, 0.7457, 0.9585], ["O", 0.7156, 0.543, 0.9547], ["O", 0.633, 0.1263, 0.9873], ["Sr", 0.5244, 0.2489, 0.4482], ["O", 0.7229, 0.1593, 0.5709], ["Sr", 0.1556, 0.5249, 0.9061], ["Sr", 0.0557, 0.3824, 0.5806], ["O", 0.0412, 0.5312, 0.4355], ["O", 0.0247, 0.036, 0.4316], ["Sr", 0.1756, 0.7584, 0.773], ["Sr", 0.6087, 0.9675, 0.6144], ["Sr", 0.8976, 0.5076, 0.6436], ["O", 0.6943, 0.5224, 0.6324], ["Sr", 0.9889, 0.7353, 0.4371], ["Sr", 0.6895, 0.3057, 0.6198], ["O", 0.5404, 0.0619, 0.4269], ["O", 0.8686, 0.3436, 0.9759], ["Sr", 0.2559, 0.2035, 0.7395], ["Sr", 0.5369, 0.2567, 0.8911], ["Sr", 0.1117, 0.4378, 0.8114], ["Sr", 0.0249, 0.7017, 0.5723], ["O", 0.5727, 0.8513, 0.7516], ["O", 0.7971, 0.0348, 0.4963], ["Sr", 0.7343, 0.0175, 0.4389], ["Sr", 0.1748, 0.2109, 0.5176], ["O", 0.9825, 0.3031, 0.5046], ["Sr", 0.2955, 0.5447, 0.561], ["Sr", 0.7427, 0.1644, 0.8364], ["Sr", 0.6179, 0.6958, 0.8838], ["Sr", 0.7708, 0.2386, 0.5128], ["O", 0.5671, 0.7436, 0.9545], ["Sr", 0.2042, 0.6828, 0.644], ["O", 0.9093, 0.5295, 0.5734], ["O", 0.1797, 0.9908, 0.5099], ["O", 0.5385, 0.8553, 0.6633], ["Sr", 0.6497, 0.4905, 0.6966], ["Sr", 0.3837, 0.4936, 0.7459], ["Sr", 0.119, 0.2126, 0.6535], ["O", 0.3775, 0.8918, 0.4109], ["Sr", 0.8087, 0.9458, 0.8867], ["O", 0.7274, 0.5438, 0.5051], ["Sr", 0.9463, 0.1872, 0.7738], ["O", 0.2362, 0.7575, 0.579], ["Sr", 0.4609, 0.214, 0.5584], ["O", 0.5703, 0.8385, 0.4949], ["O", 0.4377, 0.5843, 0.6806], ["Sr", 0.8289, 0.5147, 0.7724], ["O", 0.2642, 0.364, 0.7746], ["O", 0.9968, 0.8172, 0.964], ["O", 0.9638, 0.7536, 0.4998], ["O", 0.0135, 0.6255, 0.784], ["O", 0.1457, 0.6475, 0.9786], ["O", 0.8448, 0.5363, 0.7084], ["O", 0.5358, 0.5296, 0.4365], ["O", 0.4629, 0.0056, 0.5676], ["O", 0.7388, 0.231, 0.4406], ["Sr", 0.1944, 0.7575, 0.5067], ["Sr", 0.4772, 0.7357, 0.4516], ["Sr", 0.1018, 0.0228, 0.8291], ["O", 0.0496, 0.1709, 0.7166], ["O", 0.7695, 0.957, 0.9574], ["O", 0.9813, 0.4828, 0.8738], ["O", 0.197, 0.7709, 0.7085], ["Sr", 0.9111, 0.1125, 0.5965], ["O", 0.31, 0.0395, 0.8153], ["Sr", 0.4569, 0.7906, 0.5487], ["O", 0.0736, 0.0126, 0.6446], ["O", 0.0787, 0.2254, 0.8252], ["Sr", 0.5058, 0.4989, 0.9473], ["O", 0.5874, 0.4831, 0.7616], ["O", 0.3819, 0.8566, 0.9791], ["Sr", 0.6918, 0.93, 0.7045], ["O", 0.6174, 0.0531, 0.8934], ["O", 0.3538, 0.1724, 0.89], ["Sr", 0.221, 0.0014, 0.4483], ["Sr", 0.3675, 0.4157, 0.6436], ["O", 0.7549, 0.7011, 0.437], ["O", 0.9263, 0.2947, 0.6335], ["Sr", 0.9868, 0.2383, 0.4443], ["Sr", 0.9478, 0.5131, 0.507], ["O", 0.2519, 0.452, 0.8555], ["O", 0.0626, 0.935, 0.7737], ["O", 0.978, 0.9132, 0.5749], ["O", 0.3693, 0.3847, 0.4162], ["O", 0.5481, 0.222, 0.8213], ["Sr", 0.5629, 0.9704, 0.9482], ["O", 0.657, 0.2851, 0.6878]]}, "structure_after_r2scan": {"lattice_angstrom": [[11.771, 0.0, 0.0], [0.0, 11.771, 0.0], [0.0, 0.0, 37.563]], "sites_fractional": [["Al", 0.975, 0.982, 0.3896], ["In", 0.2522, 0.2631, 0.3961], ["Al", 0.9841, 0.4828, 0.395], ["In", 0.2506, 0.7731, 0.3924], ["Al", 0.4733, 0.9838, 0.3974], ["In", 0.7618, 0.2702, 0.3864], ["Al", 0.4638, 0.4786, 0.3983], ["In", 0.7536, 0.7591, 0.3864], ["As", 0.1105, 0.3717, 0.3545], ["As", 0.3822, 0.1273, 0.3565], ["As", 0.1106, 0.8784, 0.3508], ["As", 0.3796, 0.6262, 0.3575], ["As", 0.5998, 0.3787, 0.3544], ["As", 0.8834, 0.1268, 0.3506], ["As", 0.6009, 0.8764, 0.354], ["As", 0.8902, 0.6225, 0.3527], ["Al", 0.0012, 0.2506, 0.3129], ["In", 0.2524, 0.0042, 0.3139], ["Al", 0.9996, 0.749, 0.3128], ["In", 0.248, 0.4995, 0.3153], ["Al", 0.4965, 0.2471, 0.3144], ["In", 0.7444, 0.9965, 0.3137], ["Al", 0.4953, 0.7461, 0.3144], ["In", 0.7474, 0.4986, 0.3144], ["As", 0.1142, 0.125, 0.2742], ["As", 0.3858, 0.375, 0.2742], ["As", 0.1142, 0.625, 0.2742], ["As", 0.3858, 0.875, 0.2742], ["As", 0.6142, 0.125, 0.2742], ["As", 0.8858, 0.375, 0.2742], ["As", 0.6142, 0.625, 0.2742], ["As", 0.8858, 0.875, 0.2742], ["Al", 0.0, 0.0, 0.235], ["In", 0.25, 0.25, 0.235], ["Al", 0.0, 0.5, 0.235], ["In", 0.25, 0.75, 0.235], ["Al", 0.5, 0.0, 0.235], ["In", 0.75, 0.25, 0.235], ["Al", 0.5, 0.5, 0.235], ["In", 0.75, 0.75, 0.235], ["As", 0.1142, 0.375, 0.1959], ["As", 0.3858, 0.125, 0.1959], ["As", 0.1142, 0.875, 0.1959], ["As", 0.3858, 0.625, 0.1959], ["As", 0.6142, 0.375, 0.1959], ["As", 0.8858, 0.125, 0.1959], ["As", 0.6142, 0.875, 0.1959], ["As", 0.8858, 0.625, 0.1959], ["Al", 0.0, 0.25, 0.1567], ["In", 0.25, 0.0, 0.1567], ["Al", 0.0, 0.75, 0.1567], ["In", 0.25, 0.5, 0.1567], ["Al", 0.5, 0.25, 0.1567], ["In", 0.75, 0.0, 0.1567], ["Al", 0.5, 0.75, 0.1567], ["In", 0.75, 0.5, 0.1567], ["As", 0.1142, 0.125, 0.1175], ["As", 0.3858, 0.375, 0.1175], ["As", 0.1142, 0.625, 0.1175], ["As", 0.3858, 0.875, 0.1175], ["As", 0.6142, 0.125, 0.1175], ["As", 0.8858, 0.375, 0.1175], ["As", 0.6142, 0.625, 0.1175], ["As", 0.8858, 0.875, 0.1175], ["Al", 0.0063, 0.9958, 0.0788], ["In", 0.2516, 0.248, 0.0767], ["Al", 0.0005, 0.5025, 0.0786], ["In", 0.261, 0.741, 0.0772], ["Al", 0.5005, 0.9999, 0.0776], ["In", 0.7553, 0.2453, 0.0777], ["Al", 0.5053, 0.4967, 0.077], ["In", 0.7543, 0.7447, 0.0772], ["As", 0.1159, 0.3826, 0.0405], ["As", 0.3944, 0.1293, 0.0359], ["As", 0.1256, 0.8736, 0.041], ["As", 0.4003, 0.6191, 0.0349], ["As", 0.621, 0.3721, 0.0382], ["As", 0.9046, 0.127, 0.0393], ["As", 0.611, 0.8677, 0.0394], ["As", 0.8947, 0.6242, 0.0361], ["Al", 0.9988, 0.2781, 0.9975], ["In", 0.2779, 0.9762, 0.0008], ["Al", 0.0421, 0.7324, 0.9996], ["In", 0.2415, 0.5077, 0.9986], ["Al", 0.5381, 0.2311, 0.9961], ["In", 0.7494, 0.0081, 0.0085], ["Al", 0.4919, 0.7629, 0.9931], ["In", 0.7796, 0.4689, 0.9992], ["Sr", 0.9805, 0.6723, 0.7124], ["Sr", 0.9625, 0.9513, 0.5158], ["Sr", 0.7355, 0.7661, 0.5059], ["O", 0.22, 0.9999, 0.9496], ["Sr", 0.5044, 0.4733, 0.5104], ["O", 0.3582, 0.6474, 0.7836], ["O", 0.1156, 0.1755, 0.58], ["O", 0.1957, 0.6966, 0.8826], ["Sr", 0.8564, 0.9059, 0.7728], ["O", 0.5584, 0.2509, 0.5048], ["Sr", 0.9243, 0.8727, 0.6407], ["O", 0.5471, 0.5041, 0.8826], ["Sr", 0.475, 0.9974, 0.7802], ["Sr", 0.5606, 0.6944, 0.7894], ["O", 0.741, 0.2908, 0.8823], ["O", 0.2983, 0.259, 0.679], ["Sr", 0.3125, 0.2467, 0.829], ["Sr", 0.9366, 0.6584, 0.8458], ["O", 0.8167, 0.7443, 0.8931], ["Sr", 0.6179, 0.2377, 0.752], ["O", 0.9307, 0.1061, 0.9059], ["O", 0.1955, 0.4844, 0.6168], ["O", 0.7355, 0.6014, 0.827], ["O", 0.1938, 0.2204, 0.4461], ["O", 0.4943, 0.7961, 0.8439], ["Sr", 0.7788, 0.4854, 0.8937], ["O", 0.8731, 0.3929, 0.4058], ["O", 0.8901, 0.8534, 0.7087], ["Sr", 0.733, 0.5137, 0.4426], ["Sr", 0.2059, 0.7904, 0.9376], ["O", 0.4491, 0.1204, 0.7341], ["Sr", 0.1766, 0.9677, 0.585], ["O", 0.8766, 0.0206, 0.8262], ["Sr", 0.5717, 0.0197, 0.5109], ["Sr", 0.4713, 0.1548, 0.672], ["O", 0.1776, 0.7824, 0.442], ["O", 0.1217, 0.5581, 0.524], ["Sr", 0.4081, 0.9794, 0.8664], ["Sr", 0.4183, 0.7789, 0.7044], ["Sr", 0.8417, 0.177, 0.6878], ["Sr", 0.7788, 0.1931, 0.9379], ["Sr", 0.9534, 0.2634, 0.8644], ["O", 0.7619, 0.0784, 0.7461], ["Sr", 0.082, 0.9508, 0.7099], ["O", 0.3576, 0.6237, 0.4954], ["O", 0.6571, 0.7743, 0.5751], ["O", 0.4915, 0.5705, 0.5705], ["Sr", 0.0168, 0.0237, 0.9568], ["O", 0.001, 0.6803, 0.6439], ["O", 0.8725, 0.883, 0.4001], ["O", 0.7813, 0.03, 0.6467], ["Sr", 0.227, 0.4687, 0.4744], ["O", 0.4858, 0.2685, 0.6174], ["O", 0.2923, 0.45, 0.9501], ["Sr", 0.5545, 0.6672, 0.6291], ["O", 0.4923, 0.2869, 0.9563], ["Sr", 0.2772, 0.2226, 0.944], ["O", 0.7936, 0.3091, 0.796], ["O", 0.3115, 0.3568, 0.5247], ["Sr", 0.7068, 0.5704, 0.5703], ["Sr", 0.6185, 0.4181, 0.8235], ["Sr", 0.3525, 0.6179, 0.8491], ["O", 0.0877, 0.2134, 0.9688], ["Sr", 0.7953, 0.7417, 0.956], ["O", 0.721, 0.533, 0.9525], ["O", 0.6349, 0.1261, 0.9853], ["Sr", 0.5275, 0.2473, 0.4441], ["O", 0.7255, 0.1597, 0.5717], ["Sr", 0.15, 0.5057, 0.9032], ["Sr", 0.0544, 0.3754, 0.5831], ["O", 0.0325, 0.5315, 0.4356], ["O", 0.0122, 0.0401, 0.4299], ["Sr", 0.1787, 0.7466, 0.7738], ["Sr", 0.6298, 0.9643, 0.6035], ["Sr", 0.8948, 0.4993, 0.6441], ["O", 0.6921, 0.5099, 0.6327], ["Sr", 0.9773, 0.7351, 0.4403], ["Sr", 0.6837, 0.296, 0.6208], ["O", 0.5422, 0.048, 0.4323], ["O", 0.877, 0.3358, 0.979], ["Sr", 0.25, 0.1993, 0.738], ["Sr", 0.5283, 0.2516, 0.8911], ["Sr", 0.1219, 0.4339, 0.8061], ["Sr", 0.0164, 0.6952, 0.5724], ["O", 0.5633, 0.8393, 0.7468], ["O", 0.7729, 0.0052, 0.4965], ["Sr", 0.7476, 0.0129, 0.4357], ["Sr", 0.1639, 0.2031, 0.518], ["O", 0.9725, 0.2918, 0.5042], ["Sr", 0.2876, 0.5387, 0.561], ["Sr", 0.7141, 0.1483, 0.8347], ["Sr", 0.6227, 0.6993, 0.8797], ["Sr", 0.7642, 0.2229, 0.513], ["O", 0.5711, 0.7388, 0.9549], ["Sr", 0.1992, 0.6773, 0.6437], ["O", 0.9066, 0.519, 0.5738], ["O", 0.1658, 0.987, 0.5094], ["O", 0.5413, 0.8592, 0.6574], ["Sr", 0.6471, 0.4821, 0.6963], ["Sr", 0.3867, 0.4943, 0.7441], ["Sr", 0.1195, 0.1973, 0.653], ["O", 0.3729, 0.8884, 0.4124], ["Sr", 0.8165, 0.9513, 0.8864], ["O", 0.7181, 0.5363, 0.505], ["Sr", 0.9355, 0.1754, 0.7726], ["O", 0.23, 0.7506, 0.577], ["Sr", 0.4412, 0.2127, 0.56], ["O", 0.5452, 0.8271, 0.497], ["O", 0.442, 0.5828, 0.6799], ["Sr", 0.8236, 0.502, 0.7729], ["O", 0.2723, 0.3608, 0.7713], ["O", 0.9954, 0.8114, 0.9641], ["O", 0.9549, 0.7502, 0.5033], ["O", 0.0113, 0.6151, 0.7829], ["O", 0.1447, 0.6443, 0.9815], ["O", 0.8429, 0.5238, 0.7089], ["O", 0.5365, 0.5229, 0.4354], ["O", 0.4619, 0.0005, 0.564], ["O", 0.7408, 0.2227, 0.4393], ["Sr", 0.1896, 0.7489, 0.5068], ["Sr", 0.4696, 0.7241, 0.4517], ["Sr", 0.1034, 0.0197, 0.8264], ["O", 0.0424, 0.1581, 0.7157], ["O", 0.7731, 0.9571, 0.9556], ["O", 0.9723, 0.4723, 0.8702], ["O", 0.1972, 0.76, 0.709], ["Sr", 0.9083, 0.1098, 0.5971], ["O", 0.3064, 0.0273, 0.8146], ["Sr", 0.455, 0.781, 0.5518], ["O", 0.0913, 0.9939, 0.6458], ["O", 0.0838, 0.2219, 0.8164], ["Sr", 0.5051, 0.4987, 0.9463], ["O", 0.5905, 0.4776, 0.7613], ["O", 0.3867, 0.8543, 0.9787], ["Sr", 0.6897, 0.9265, 0.7011], ["O", 0.6159, 0.0465, 0.8904], ["O", 0.3513, 0.1633, 0.8887], ["Sr", 0.2074, 0.9993, 0.4482], ["Sr", 0.3671, 0.4113, 0.6439], ["O", 0.7456, 0.7154, 0.4394], ["O", 0.9269, 0.2873, 0.6341], ["Sr", 0.9826, 0.2425, 0.4428], ["Sr", 0.9379, 0.5051, 0.5087], ["O", 0.2514, 0.4393, 0.8537], ["O", 0.0587, 0.918, 0.7744], ["O", 0.9754, 0.9082, 0.5771], ["O", 0.3683, 0.3811, 0.4152], ["O", 0.5323, 0.2222, 0.8196], ["Sr", 0.5648, 0.9676, 0.9464], ["O", 0.6492, 0.2744, 0.6878]]}, "definitions": "The barrier for holes is the channel's valence edge less the insulator's, and that for electrons is the insulator's conduction edge less the channel's. By our own rule, the glass's valence edge passes over one filled level for every 20 anions, which in oxides usually puts it 0.2 to 0.7 eV under the highest, and with nitrogen can put it further. Its conduction edge passes over up to as many empty levels that are spread over fewer than ten atoms.", "run_times": ["r²SCAN and HSE06 on the channel's crystal in our DFT code (8 atoms): 322 s on 16 vCPUs (Intel Xeon).", "melt, quench and vibrations of the glass with PET-MAD, 6 runs (100 atoms): 852 to 1,405 s each on 4 vCPUs (AMD EPYC, Intel Xeon).", "r²SCAN relaxation of the glass in our DFT code, 6 runs (100 atoms): 129 to 1,080 s each on 16 vCPUs (AMD EPYC, Intel Xeon).", "levels of the glass in our DFT code, once with HSE06 and twice with dielectric-dependent PBE0, 6 runs (100 atoms): 289 to 394 s each on 16 vCPUs (AMD EPYC, Intel Xeon).", "melt and quench of the insulator on the channel with PET-MAD, 10 runs (238 atoms): 658 to 1,352 s each on 16 vCPUs (AMD EPYC, Intel Xeon).", "r²SCAN relaxation of the stack in our DFT code, 10 runs (238 atoms): 354 to 1,083 s each on 16 vCPUs (AMD EPYC, Intel Xeon)."]}